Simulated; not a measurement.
{"formula": "Hf3ZrN", "space_group": "Pm-3m", "property": "orbital make-up of the electronic states", "method": {"name": "r²SCAN, with Löwdin's projections of the states", "program": "our DFT code", "known_error": "In our tests on 61 crystals, our DFT code and VASP agreed within 0.05 eV on a centre and 1 point on a share nine times in ten, but another choice of orbitals often changes a share by 10 to 60% of itself, and typically moves a centre by 0.1 eV, or by 0.3 for an early metal's d and 0.7 for a metal's p."}, "notes": ["Our DFT code projects the states on free atoms' orbitals, made orthogonal by Löwdin's method, and our own script averages over energy, so counts and shares are approximate.", "A shell's centre is the mean energy of the middle 80% of its filled states, over all its element's atoms, and its marks are the means around their 10% and 90% points. Its count includes its share of the bonds, so a formally empty shell has one too.", "What a shell has below the lowest energy that is counted, as in the 2s bands of N, O and F, is left out, so its count can be short.", "Energies are from the Fermi level, and states are counted down to −12 eV. A shell may have gaps between its marks, so its centre is a mean and needn't be a level. Weight in a distant band can pull a mark far out, and the centre too.", "Densities of states are of both spins, and are converged to about 5%, except beside narrow peaks and in dips. Those at the Fermi level are averaged over about 0.1 eV, so beside a steep edge they take in its tail.", "The rest of the states lies in shells that aren't named, such as most elements' outer s, or in no orbital, as between the atoms. Most metals' empty p shells aren't projected on, so their neighbours' counts and shares take in part of that weight.", "These states are calculated without spin–orbit coupling, which would split Hf 5d."], "caution": "The crystal's structure or ground state is in some doubt; see the notes after the results.", "structure": {"cell": {"a": 4.508}, "sites": [["Hf", "3c", 0, 0.5, 0.5], ["Zr", "1a", 0, 0, 0], ["N", "1b", 0.5, 0.5, 0.5]], "relaxed_in": "r²SCAN", "starting_structure": "a calculated one from the Alexandria database"}, "values": {"filled_shells": {"Hf 5d": {"electrons_per_atom": 2.8, "centre_eV": -1.79, "lower_mark_eV": -5.1, "upper_mark_eV": -0.3}, "Zr 4d": {"electrons_per_atom": 3.1, "centre_eV": -1.14, "lower_mark_eV": -2.7, "upper_mark_eV": -0.2}, "N 2p": {"electrons_per_atom": 4.1, "centre_eV": -4.84, "lower_mark_eV": -6.2, "upper_mark_eV": -2.6}}, "states_at_the_fermi_level_per_eV_per_atom": 0.81, "mean_states_per_eV_per_atom_in_ranges_from_the_fermi_level": {"−1.5 to 0 eV": 0.97, "−0.3 to 0 eV": 0.94, "0 to 0.3 eV": 0.68, "0 to 1.5 eV": 0.61}, "shares_at_the_fermi_level_percent": {"Hf 5d": 45, "Zr 4d": 35, "N 2p": 1, "the rest": 19}, "states_at_the_fermi_level_per_eV_per_atom_of_its_element": {"Hf 5d": 0.61, "Zr 4d": 1.44, "N 2p": 0.03}}, "ground_state": {"method": "r²SCAN", "program": "our DFT code", "energy_above_hull_meV_per_atom": 83, "magnetic_order": "none"}, "notes_on_the_results": {"notes": ["Within 1.5 eV of the Fermi level the density of states, per eV and atom and averaged over about 0.1 eV, is highest (1.24) at −0.45 eV. It stays above half of that from −1.93 to +0.18 eV, which reaches beyond those 1.5 eV. Within 1.5 eV of the Fermi level it is lowest (0.36) at +0.80 eV.", "The remaining notes are on the crystal's structure and ground state.", "Another structure of this formula, one from Alexandria in space group Cm, lies 45 meV per atom below the crystal."]}, "run_times": {"this_property": ["Our DFT code, r²SCAN single point with density of states (5 atoms, 8×8×8 k-mesh, 15×15×15 k-mesh for the density of states): 18 s on 4 vCPUs (AMD EPYC)."]}}